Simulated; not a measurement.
{"series": "A free film of α (corundum, R-3c) Al2O3 with (10-10) faces, 8 layers of cations thick, in a 2×1 cell, at its crystal's own lattice, bare, doped with 1 × (a dopant's neutral group) in the cell", "what_changes": "the dopant", "about": "These values are gathered from the members' own records, and the series may have further members that aren't given here. A pair of members is compared in the methods that have both. The methods disagree on it if two put it in opposite orders, each by more than any stated margin, and it's otherwise too close to tell if one is within that margin. Signs are counted likewise. A percentage is null where the mean size is within the margin. Agreement between methods doesn't show that they're right.", "quantities": [{"quantity": "the segregation energy from the middle to the top layer, in eV for each atom of the first-named dopant", "methods_and_checks": ["Single points, in VASP unless another code is named, on r²SCAN+rVV10 structures that the learned potential PET-MAD searched, at 0 K with static nuclei. One-shot HSE06 is HSE06's energy and levels on r²SCAN+rVV10's orbitals, without self-consistency. Each member is in the lowest form that was found to keep its phase and its dopants' depth, and their sites in those needn't be alike. r²SCAN+rVV10's segregation energies, against 4 estimated from annealed surfaces (Y in ZrO2 and Al2O3, Ca in MgO and Mg in Al2O3): 143% off on average (our mark is 50%), and 3 are too large in size; 4 of 4 have the right sign. This missed our marks. Their trends across dopants, and the solution energies, are unchecked. A search with twice the effort, from another seed, found a lower form, by over 0.05 eV a cell, in 3 of 35 of the dopants' depths that keep their phase. The largest gain was 1.05 eV a cell, or 70% of their mean solution energy."], "members": [{"member": "2 Mg for Al and 1 O vacancy", "note": "Its record lists doubts. With the dopants in the second layer, the O vacancy has ended at or partly at the top face, so the values there include its own segregation. With the dopants in the middle, the bonds of a face's layer change by 0.36 Å, though the film passes our mark, so the values that count from it include that rearrangement.", "r²SCAN+rVV10": -0.697, "r²SCAN": -0.563, "PBEsol": -0.679, "LDA": -0.96}, {"member": "1 Y for Al", "r²SCAN+rVV10": -2.087, "r²SCAN": -2.116, "PBEsol": -1.866, "LDA": -1.835}], "agreement": {"margin": 0.03, "all methods": {"on_each_member's_sign": {"agree": 2, "disagree": 0}, "on_each_pair's_order": {"agree": 1, "disagree": 0}}, "r²SCAN against r²SCAN+rVV10": {"on_each_member's_sign": {"agree": 2, "disagree": 0}, "on_each_pair's_order": {"agree": 1, "disagree": 0}, "mean_difference": 0.0525, "mean_absolute_difference_as_percent_of_the_mean_size": 5.9, "mean_absolute_difference_in_changes_between_members_as_percent_of_their_mean_size": 11.7}, "PBEsol against r²SCAN+rVV10": {"on_each_member's_sign": {"agree": 2, "disagree": 0}, "on_each_pair's_order": {"agree": 1, "disagree": 0}, "mean_difference": 0.119, "mean_absolute_difference_as_percent_of_the_mean_size": 8.6, "mean_absolute_difference_in_changes_between_members_as_percent_of_their_mean_size": 14.6}, "LDA against r²SCAN+rVV10": {"on_each_member's_sign": {"agree": 2, "disagree": 0}, "on_each_pair's_order": {"agree": 1, "disagree": 0}, "mean_difference": -0.0055, "mean_absolute_difference_as_percent_of_the_mean_size": 18.5, "mean_absolute_difference_in_changes_between_members_as_percent_of_their_mean_size": 37.1}}}, {"quantity": "the segregation energy from the middle to the second layer, in eV for each atom of the first-named dopant", "methods_and_checks": ["Single points, in VASP unless another code is named, on r²SCAN+rVV10 structures that the learned potential PET-MAD searched, at 0 K with static nuclei. One-shot HSE06 is HSE06's energy and levels on r²SCAN+rVV10's orbitals, without self-consistency. Each member is in the lowest form that was found to keep its phase and its dopants' depth, and their sites in those needn't be alike. r²SCAN+rVV10's segregation energies, against 4 estimated from annealed surfaces (Y in ZrO2 and Al2O3, Ca in MgO and Mg in Al2O3): 143% off on average (our mark is 50%), and 3 are too large in size; 4 of 4 have the right sign. This missed our marks. Their trends across dopants, and the solution energies, are unchecked. A search with twice the effort, from another seed, found a lower form, by over 0.05 eV a cell, in 3 of 35 of the dopants' depths that keep their phase. The largest gain was 1.05 eV a cell, or 70% of their mean solution energy."], "members": [{"member": "2 Mg for Al and 1 O vacancy", "note": "Its record lists doubts. With the dopants in the second layer, the O vacancy has ended at or partly at the top face, so the values there include its own segregation. With the dopants in the middle, the bonds of a face's layer change by 0.36 Å, though the film passes our mark, so the values that count from it include that rearrangement.", "r²SCAN+rVV10": -0.423, "r²SCAN": -0.351, "PBEsol": -0.434, "LDA": -0.498}, {"member": "1 Y for Al", "r²SCAN+rVV10": -2.754, "r²SCAN": -2.77, "PBEsol": -2.405, "LDA": -2.401}], "agreement": {"margin": 0.03, "all methods": {"on_each_member's_sign": {"agree": 2, "disagree": 0}, "on_each_pair's_order": {"agree": 1, "disagree": 0}}, "r²SCAN against r²SCAN+rVV10": {"on_each_member's_sign": {"agree": 2, "disagree": 0}, "on_each_pair's_order": {"agree": 1, "disagree": 0}, "mean_difference": 0.028, "mean_absolute_difference_as_percent_of_the_mean_size": 2.8, "mean_absolute_difference_in_changes_between_members_as_percent_of_their_mean_size": 3.8}, "PBEsol against r²SCAN+rVV10": {"on_each_member's_sign": {"agree": 2, "disagree": 0}, "on_each_pair's_order": {"agree": 1, "disagree": 0}, "mean_difference": 0.169, "mean_absolute_difference_as_percent_of_the_mean_size": 11.3, "mean_absolute_difference_in_changes_between_members_as_percent_of_their_mean_size": 15.4}, "LDA against r²SCAN+rVV10": {"on_each_member's_sign": {"agree": 2, "disagree": 0}, "on_each_pair's_order": {"agree": 1, "disagree": 0}, "mean_difference": 0.139, "mean_absolute_difference_as_percent_of_the_mean_size": 13.5, "mean_absolute_difference_in_changes_between_members_as_percent_of_their_mean_size": 18.4}}}, {"quantity": "the segregation energy from the second to the top layer, in eV for each atom of the first-named dopant", "methods_and_checks": ["Single points, in VASP unless another code is named, on r²SCAN+rVV10 structures that the learned potential PET-MAD searched, at 0 K with static nuclei. One-shot HSE06 is HSE06's energy and levels on r²SCAN+rVV10's orbitals, without self-consistency. Each member is in the lowest form that was found to keep its phase and its dopants' depth, and their sites in those needn't be alike. r²SCAN+rVV10's segregation energies, against 4 estimated from annealed surfaces (Y in ZrO2 and Al2O3, Ca in MgO and Mg in Al2O3): 143% off on average (our mark is 50%), and 3 are too large in size; 4 of 4 have the right sign. This missed our marks. Their trends across dopants, and the solution energies, are unchecked. A search with twice the effort, from another seed, found a lower form, by over 0.05 eV a cell, in 3 of 35 of the dopants' depths that keep their phase. The largest gain was 1.05 eV a cell, or 70% of their mean solution energy."], "members": [{"member": "2 Mg for Al and 1 O vacancy", "note": "Its record lists doubts. With the dopants in the second layer, the O vacancy has ended at or partly at the top face, so the values there include its own segregation. With the dopants in the middle, the bonds of a face's layer change by 0.36 Å, though the film passes our mark, so the values that count from it include that rearrangement.", "r²SCAN+rVV10": -0.274, "r²SCAN": -0.212, "PBEsol": -0.245, "LDA": -0.462}, {"member": "1 Y for Al", "r²SCAN+rVV10": 0.668, "r²SCAN": 0.654, "PBEsol": 0.539, "LDA": 0.566}], "agreement": {"margin": 0.03, "all methods": {"on_each_member's_sign": {"agree": 2, "disagree": 0}, "on_each_pair's_order": {"agree": 1, "disagree": 0}}, "r²SCAN against r²SCAN+rVV10": {"on_each_member's_sign": {"agree": 2, "disagree": 0}, "on_each_pair's_order": {"agree": 1, "disagree": 0}, "mean_difference": 0.024, "mean_absolute_difference_as_percent_of_the_mean_size": 8.1, "mean_absolute_difference_in_changes_between_members_as_percent_of_their_mean_size": 8.1}, "PBEsol against r²SCAN+rVV10": {"on_each_member's_sign": {"agree": 2, "disagree": 0}, "on_each_pair's_order": {"agree": 1, "disagree": 0}, "mean_difference": -0.05, "mean_absolute_difference_as_percent_of_the_mean_size": 16.8, "mean_absolute_difference_in_changes_between_members_as_percent_of_their_mean_size": 16.8}, "LDA against r²SCAN+rVV10": {"on_each_member's_sign": {"agree": 2, "disagree": 0}, "on_each_pair's_order": {"agree": 1, "disagree": 0}, "mean_difference": -0.145, "mean_absolute_difference_as_percent_of_the_mean_size": 30.8, "mean_absolute_difference_in_changes_between_members_as_percent_of_their_mean_size": 9.1}}}, {"quantity": "the solution energy in the middle, against the dopants' and the host's own compounds, in eV for each atom of the first-named dopant", "methods_and_checks": ["Single points, in VASP unless another code is named, on r²SCAN+rVV10 structures that the learned potential PET-MAD searched, at 0 K with static nuclei. One-shot HSE06 is HSE06's energy and levels on r²SCAN+rVV10's orbitals, without self-consistency. Each member is in the lowest form that was found to keep its phase and its dopants' depth, and their sites in those needn't be alike. r²SCAN+rVV10's segregation energies, against 4 estimated from annealed surfaces (Y in ZrO2 and Al2O3, Ca in MgO and Mg in Al2O3): 143% off on average (our mark is 50%), and 3 are too large in size; 4 of 4 have the right sign. This missed our marks. Their trends across dopants, and the solution energies, are unchecked. A search with twice the effort, from another seed, found a lower form, by over 0.05 eV a cell, in 3 of 35 of the dopants' depths that keep their phase. The largest gain was 1.05 eV a cell, or 70% of their mean solution energy."], "members": [{"member": "2 Mg for Al and 1 O vacancy", "note": "Its record lists doubts. With the dopants in the second layer, the O vacancy has ended at or partly at the top face, so the values there include its own segregation. With the dopants in the middle, the bonds of a face's layer change by 0.36 Å, though the film passes our mark, so the values that count from it include that rearrangement.", "r²SCAN+rVV10": 0.709, "r²SCAN": 0.608, "PBEsol": 0.715, "LDA": 0.858}, {"member": "1 Y for Al", "r²SCAN+rVV10": 1.608, "r²SCAN": 1.68, "PBEsol": 1.492, "LDA": 1.353}], "agreement": {"margin": 0.03, "all methods": {"on_each_member's_sign": {"agree": 2, "disagree": 0}, "on_each_pair's_order": {"agree": 1, "disagree": 0}}, "r²SCAN against r²SCAN+rVV10": {"on_each_member's_sign": {"agree": 2, "disagree": 0}, "on_each_pair's_order": {"agree": 1, "disagree": 0}, "mean_difference": -0.0145, "mean_absolute_difference_as_percent_of_the_mean_size": 7.5, "mean_absolute_difference_in_changes_between_members_as_percent_of_their_mean_size": 19.2}, "PBEsol against r²SCAN+rVV10": {"on_each_member's_sign": {"agree": 2, "disagree": 0}, "on_each_pair's_order": {"agree": 1, "disagree": 0}, "mean_difference": -0.055, "mean_absolute_difference_as_percent_of_the_mean_size": 5.3, "mean_absolute_difference_in_changes_between_members_as_percent_of_their_mean_size": 13.6}, "LDA against r²SCAN+rVV10": {"on_each_member's_sign": {"agree": 2, "disagree": 0}, "on_each_pair's_order": {"agree": 1, "disagree": 0}, "mean_difference": -0.053, "mean_absolute_difference_as_percent_of_the_mean_size": 17.4, "mean_absolute_difference_in_changes_between_members_as_percent_of_their_mean_size": 44.9}}}, {"quantity": "the solution energy in the top layer, against the dopants' and the host's own compounds, in eV for each atom of the first-named dopant", "methods_and_checks": ["Single points, in VASP unless another code is named, on r²SCAN+rVV10 structures that the learned potential PET-MAD searched, at 0 K with static nuclei. One-shot HSE06 is HSE06's energy and levels on r²SCAN+rVV10's orbitals, without self-consistency. Each member is in the lowest form that was found to keep its phase and its dopants' depth, and their sites in those needn't be alike. r²SCAN+rVV10's segregation energies, against 4 estimated from annealed surfaces (Y in ZrO2 and Al2O3, Ca in MgO and Mg in Al2O3): 143% off on average (our mark is 50%), and 3 are too large in size; 4 of 4 have the right sign. This missed our marks. Their trends across dopants, and the solution energies, are unchecked. A search with twice the effort, from another seed, found a lower form, by over 0.05 eV a cell, in 3 of 35 of the dopants' depths that keep their phase. The largest gain was 1.05 eV a cell, or 70% of their mean solution energy."], "members": [{"member": "2 Mg for Al and 1 O vacancy", "note": "Its record lists doubts. With the dopants in the second layer, the O vacancy has ended at or partly at the top face, so the values there include its own segregation. With the dopants in the middle, the bonds of a face's layer change by 0.36 Å, though the film passes our mark, so the values that count from it include that rearrangement.", "r²SCAN+rVV10": 0.012, "r²SCAN": 0.044, "PBEsol": 0.036, "LDA": -0.102}, {"member": "1 Y for Al", "r²SCAN+rVV10": -0.479, "r²SCAN": -0.436, "PBEsol": -0.375, "LDA": -0.481}], "agreement": {"margin": 0.03, "all methods": {"on_each_member's_sign": {"agree": 1, "disagree": 1}, "on_each_pair's_order": {"agree": 1, "disagree": 0}}, "r²SCAN against r²SCAN+rVV10": {"on_each_member's_sign": {"agree": 1, "disagree": 0, "too_close_to_tell": 1}, "on_each_pair's_order": {"agree": 1, "disagree": 0}, "mean_difference": 0.0375, "mean_absolute_difference_as_percent_of_the_mean_size": 15.3, "mean_absolute_difference_in_changes_between_members_as_percent_of_their_mean_size": 2.2}, "PBEsol against r²SCAN+rVV10": {"on_each_member's_sign": {"agree": 1, "disagree": 0, "too_close_to_tell": 1}, "on_each_pair's_order": {"agree": 1, "disagree": 0}, "mean_difference": 0.064, "mean_absolute_difference_as_percent_of_the_mean_size": 26.1, "mean_absolute_difference_in_changes_between_members_as_percent_of_their_mean_size": 16.3}, "LDA against r²SCAN+rVV10": {"on_each_member's_sign": {"agree": 1, "disagree": 0, "too_close_to_tell": 1}, "on_each_pair's_order": {"agree": 1, "disagree": 0}, "mean_difference": -0.058, "mean_absolute_difference_as_percent_of_the_mean_size": 23.6, "mean_absolute_difference_in_changes_between_members_as_percent_of_their_mean_size": 22.8}}}, {"quantity": "the change in the top's vacuum level over the bottom's, with the dopants in the top layer, in eV", "methods_and_checks": ["Single points, in VASP unless another code is named, on r²SCAN+rVV10 structures that the learned potential PET-MAD searched, at 0 K with static nuclei. One-shot HSE06 is HSE06's energy and levels on r²SCAN+rVV10's orbitals, without self-consistency. Each member is in the lowest form that was found to keep its phase and its dopants' depth, and their sites in those needn't be alike. It hasn't been checked against measurements. A search with twice the effort, from another seed, found a lower form, by over 0.05 eV a cell, in 3 of 35 of the dopants' depths that keep their phase. The largest gain was 1.05 eV a cell, or 70% of their mean solution energy. A doped film often has several nearly tied forms, and which is lowest can change the vacuum's step by 1 eV, or as much as its whole size."], "members": [{"member": "2 Mg for Al and 1 O vacancy", "note": "Its record lists doubts. With the dopants in the second layer, the O vacancy has ended at or partly at the top face, so the values there include its own segregation. With the dopants in the middle, the bonds of a face's layer change by 0.36 Å, though the film passes our mark, so the values that count from it include that rearrangement.", "r²SCAN+rVV10": -0.79, "r²SCAN": -0.79, "PBEsol": -0.77, "LDA": -0.76}, {"member": "1 Y for Al", "r²SCAN+rVV10": -0.46, "r²SCAN": -0.47, "PBEsol": -0.44, "LDA": -0.44}], "agreement": {"margin": 0.05, "all methods": {"on_each_member's_sign": {"agree": 2, "disagree": 0}, "on_each_pair's_order": {"agree": 1, "disagree": 0}}, "r²SCAN against r²SCAN+rVV10": {"on_each_member's_sign": {"agree": 2, "disagree": 0}, "on_each_pair's_order": {"agree": 1, "disagree": 0}, "mean_difference": -0.005, "mean_absolute_difference_as_percent_of_the_mean_size": 0.8, "mean_absolute_difference_in_changes_between_members_as_percent_of_their_mean_size": 3.0}, "PBEsol against r²SCAN+rVV10": {"on_each_member's_sign": {"agree": 2, "disagree": 0}, "on_each_pair's_order": {"agree": 1, "disagree": 0}, "mean_difference": 0.02, "mean_absolute_difference_as_percent_of_the_mean_size": 3.2, "mean_absolute_difference_in_changes_between_members_as_percent_of_their_mean_size": 0.0}, "LDA against r²SCAN+rVV10": {"on_each_member's_sign": {"agree": 2, "disagree": 0}, "on_each_pair's_order": {"agree": 1, "disagree": 0}, "mean_difference": 0.025, "mean_absolute_difference_as_percent_of_the_mean_size": 4.0, "mean_absolute_difference_in_changes_between_members_as_percent_of_their_mean_size": 3.0}}}]}